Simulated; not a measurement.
{"title": "I₂ breaking the Si–Si back bond of (*Si)₂SiI₂, on Si(100)-(2×1), with one H on each dimer atom (after 1 HI)", "sort": "cleavage of a back bond", "process": "chemical etching, by neutral molecules or atoms in a vacuum, with no ions, light or solvent", "equation": "(*Si)₂SiI₂ + I₂(g) → (*Si)SiI₃ + *SiI", "notation": "A star marks an atom that is bound to the rest of the solid, a dot a dangling bond, and (g) one molecule or atom in the gas.", "surface": "Si(100)-(2×1), with one H on each dimer atom. On the reacting Si atom, I took the place of H. The surface had already been through (*Si)₂(*SiH)SiI + HI(g) → (*Si)₂SiI₂ + *SiH₂. Each earlier step gave the lowest such product that a search found, whatever its barrier.", "molecules": ["I₂, iodine"], "series": [{"series": "A molecule breaks one of a surface atom's bonds (the proton's relay: none; the surface: Si(100)-(2×1), with one H on each dimer atom; the site: 1; the bond: to *Si (a back bond); the atom's end groups: I₂; the atom's bonds to the solid: 2; the earlier steps: 1 × HI)", "what_changes": "the etchant", "here": "I₂"}, {"series": "A molecule breaks one of a surface atom's bonds (the etchant: I₂; the proton's relay: none; the atom's end groups: I₂; the atom's bonds to the solid: 2; the earlier steps: 1 × HI; the kind of bond: one to the solid)", "what_changes": "the surface and its site, and where an atom has unlike bonds the one that breaks", "here": "Si(100)-(2×1), with one H on each dimer atom; site 1; (*Si)₂SiI₂; bond to *Si (a back bond)"}, {"series": "A molecule breaks one of a surface atom's bonds (the etchant: I₂; the proton's relay: none; the surface: Si(100)-(2×1), with one H on each dimer atom; the site: 1; the atom's end groups at first: I; the kind of bond: one to the solid; the earlier steps' gas: HI)", "what_changes": "the number of earlier steps on that atom, and where an atom has unlike bonds the one that breaks", "here": "1, (*Si)₂SiI₂, bond to *Si (a back bond)"}, {"series": "A molecule breaks one of a surface atom's bonds (the etchant: X₂; the proton's relay: none; the surface: Si(100)-(2×1), with one H on each dimer atom; the site: 1; the bond: to *Si (a back bond); the atom's end groups: X₂; the atom's bonds to the solid: 2; the earlier steps: 1 × HX)", "what_changes": "the halogen X", "here": "I"}], "method": {"slab": "The slab was cut from the bulk crystal, with 7 atomic layers and an H-capped back. The lowest 2 layers and their H are held. For this record DFT relaxed all but the 32 held atoms of the slab's 82 (Si₅₆H₂₄I₂), in a periodic cell of 10.87 by 10.87 Å at 90° (1.18 nm²) that is 30 Å high. The cell's sides and the held atoms' places were set beforehand, with our DFT code, another plane-wave PAW code.", "dft": "Plane-wave PAW DFT in VASP 6.6.1, with a cutoff of 500 eV, a 2×2 mesh of k-points shifted from Γ by 0.5 and 0.5 of a step, Gaussian smearing of 0.01 eV and a dipole correction. Each gas is one molecule in a box, at the same cutoff. The PAW datasets are VASP's H_GW, I and Si, whose projectors are applied in real space on slabs. Structures were converged on r²SCAN+rVV10's own forces, to 0.03 eV/Å unless a doubt says otherwise, by our optimiser, in which a learned potential only chooses the next point. Each energy is then a single point from a fresh start, with its total moment held at a whole number. Where a closed shell on a slab had orbitals that polarise easily, or a narrow gap, a start with opposed moments was tried too, and a triplet if that won, if the gap was narrow or, in r²SCAN+rVV10, if one atom had filled and empty levels close together. A molecule with a small gap was tried at other total moments. Other methods began from r²SCAN+rVV10's moments, and on a slab kept an open shell's total. The lowest state is given, and that search can miss a lower one. The values in HSE06-D3(BJ), rev-vdW-DF2 and RPBE are such single points on r²SCAN+rVV10's structures, and not those methods' own minima or saddles. RPBE has no dispersion term, so can put a state that dispersion binds, as it does a large adsorbed molecule, far too high. Short launches in RPBE start each run, seed its spins, and print the charges of r²SCAN+rVV10's orbitals, which they then hold still. Their energies and forces, of which VASP can warn, aren't used. HSE06's exact exchange is on VASP's coarser grid (PRECFOCK = Fast), which by an estimate puts about 1% of such cases off by 0.02 to 0.05 eV, or over 10% of a small value.", "search": "Paths were searched with the potential PET-MAD (PET-MAD-S 1.6, learned from r²SCAN without spin), with D3(BJ) added. From 2 choices of reacting atoms it relaxed 96 poses with the bonds half made, tried to climb from 2 of them to saddles, and drove the bonds from 10 other starts, and found 7 paths, repeats included. 3 of the lowest paths were then tried in DFT. A path, or another reaction altogether, may exist. Beside those counts, a second search from 22 new starts, with another learned potential, offered DFT one further path. Paths that begin after some other reaction were refused. Products with no other broken bond were also sought from every side of the bond. In a further try DFT started again from 2 saddles of earlier searches, with the product at any like bond now counting. Of 2 starts, none gave the step's new bonds with no other change, and 2 took the etchant to another atom or bond. The adsorbed complex was relaxed from a minimum that this try or an earlier search had met.", "zero_point_terms": "They are harmonic, from the vibrations of 14 atoms at and around the reacting bonds, with all the others held. DFT's are from central differences of 0.03 Å, which soften the turning of an X–H, so that a free H₂'s or HF's reads up to about 200i cm⁻¹. "}, "known_errors": ["Where 17 saddles from the same search were set against experiments, mostly for small molecules on silicon and metals, r²SCAN+rVV10's energy from the gas was off by 0.38 eV on average (70% of their mean size), and too low in 16. Against seven measured activation energies of eliminations from silanes, halodisilanes and germanes in the gas, r²SCAN+rVV10 with zero-point terms was off by 0.18 eV on average (8%), and missed our mark on the changes between like reactions (0.28 eV off, or about 100% of their mean size). On those molecules ωB97M-V (7%) and CCSD(T) (5%) met our marks. The highest step of one atom's removal didn't predict the measured activation energies of eight whole etches of Si and SiO₂, and missed our mark. Three of those, all by halogens or their atoms, had a stage for which no path to a stable product was found, and the other five were off by 0.8 eV on average (about 80%). These checks, and any counts of repeated searches, are from calculations in our DFT code, another code. The quickest 26 of 28 steps that were searched afresh in both codes had the same sort of outcome, though in one a search found only a part of the path. Their r²SCAN+rVV10 barriers and other energies differed by a mean 0.018 eV (under 2%), and by at most 0.05 eV but for two reaction energies (0.13 and 0.28 eV), whose searches probably found different products. The other 2 weren't compared.", "In a random 44 steps with a whole barrier, a harder search from another seed moved that by a mean 0.04 eV (3%), and lowered no highest saddle by over 0.05 eV, but in two it found only a barrier 0.3 or 0.5 eV (5 or 48%) higher. Of eight with a partial or stray path, it lowered one by 1.05 eV (75% of those barriers' mean). Of 11 with no barrier, it gave a saddle in one. ", "Energies are electronic ones, extrapolated to no smearing, with no zero-point, thermal or entropy terms and no spin–orbit coupling. They hold for this slab and coverage, and the slab's size wasn't varied for this case.", "A surface that earlier steps prepared may not be in its lowest form. "], "doubts": ["In this step both of the molecule's halves form new bonds. A step in which one atom is taken and the rest escapes as a radical wasn't searched, and may be easier.", "This is the flat monohydride, whereas a wafer that was last cleaned in HF is rougher and richer in H."], "reacting_bonds": {"mechanism_searched": "The reacting Si atom gains I, and the Si atom from which it parts gains I.", "where_the_product's_search_began": "directly", "bonds_to_form": ["Si49–I83", "Si41–I84"], "bonds_to_break": ["I83–I84", "Si49–Si41"]}, "outcome": "No path for this step was found, so the barrier is unknown. The search ended thus: “The etchant had already reacted where the path began.” The product is the lowest that a separate search with the potential found, relaxed by DFT.", "values": [{"quantity": "barrier", "definition": "No path was found.", "eV": null}, {"quantity": "adsorption energy", "definition": "The energy of the adsorbed complex less that of the reactants apart. It's negative where the gas binds, before it reacts. Only places near the reacting sites were searched.", "eV": {"r²SCAN+rVV10": -0.53, "HSE06-D3(BJ)": -0.7, "rev-vdW-DF2": -0.61, "RPBE": 0.14}, "agreement": "The slab's 3 methods with dispersion agree on the sign, and span 0.17 eV, or 32% of r²SCAN+rVV10's value. RPBE, without dispersion, has the opposite sign to r²SCAN+rVV10.", "zero_point_term_to_add_eV": {"r²SCAN+rVV10": 0.01}}, {"quantity": "reaction energy", "definition": "The energy of the surface after the step less that of the reactants apart. It's negative where the step releases energy.", "eV": {"r²SCAN+rVV10": 0.18, "HSE06-D3(BJ)": -0.01, "rev-vdW-DF2": 0.03, "RPBE": 0.93}, "agreement": "The slab's 3 methods with dispersion lie on both sides of zero, and span 0.19 eV, or 106% of r²SCAN+rVV10's value. RPBE, without dispersion, has the same sign as r²SCAN+rVV10.", "zero_point_term_to_add_eV": {"r²SCAN+rVV10": 0.0}}], "states": {"about": "All of these are r²SCAN+rVV10's, unless a key names another method. An atom's number is its place in the cell, and a bonded neighbour is any atom within about 1.3 times the sum of the covalent radii, which at a saddle can be a mere contact. Energies count from the surface before the step, with any arriving gas far away. Stiff vibrations are the harmonic ones above 1300 cm⁻¹, of the atoms around the reacting bonds alone. A slab's gap and edges are those of the whole thin slab at its k-points, surface states and underside included, so they aren't the material's own. Those points omit Γ, so they can overstate even the slab's gap, and serve only to compare states. Where a molecule has no bound empty level, its LUMO is a state of its box. The dipole is the whole cell's, and is positive where its positive end is on top. Bader's charges are left out where their basins were doubtful, and on a slab with covalent bonds between like atoms, where their signs can mislead. Hirshfeld's are on another scale, and are usually several times smaller. ", "in_order": [{"state": "the surface before the step", "is": "a minimum", "lengths_Å": {"Si49–Si41": 2.35}, "stiff_vibrations_per_cm": [2162, 2205], "bonded_neighbours_Å": {"Si41": "Si49 2.35, Si50 2.36, Si37 2.36, Si34 2.38", "Si49": "Si48 2.35, Si41 2.35, I80 2.46, I81 2.48"}, "hirshfeld_charges_e": {"Si41": -0.01, "Si49": 0.1}, "gap_eV": {"r²SCAN+rVV10": 1.74, "HSE06-D3(BJ)": 2.17}, "band_edges_from_the_vacuum_eV": {"r²SCAN+rVV10": {"highest_filled": -5.34, "lowest_empty": -3.6}, "HSE06-D3(BJ)": {"highest_filled": -5.6, "lowest_empty": -3.44}}, "dipole_e_Å": -0.02}, {"state": "the arriving gas", "is": "a molecule of I₂", "lengths_Å": {"I83–I84": 2.67}, "bonded_neighbours_Å": {"I83": "I84 2.67", "I84": "I83 2.67"}, "hirshfeld_charges_e": {"I83": 0.0, "I84": 0.0}, "homo_lumo_gap_eV": {"r²SCAN+rVV10": 2.16, "HSE06-D3(BJ)": 2.98}}, {"state": "the adsorbed complex", "is": "a minimum off the path, the lowest that was found with the gas whole, which may lie at another site", "energy_eV": -0.53, "lengths_Å": {"I83–I84": 2.74, "I83–I80": 3.26, "I83–H74": 3.07}, "stiff_vibrations_per_cm": [2205, 2213], "bonded_neighbours_Å": {"H74": "Si51 1.48", "I80": "Si49 2.52, I83 3.26", "I83": "I84 2.74, I80 3.26", "I84": "I83 2.74"}, "hirshfeld_charges_e": {"H74": -0.09, "I80": 0.07, "I83": 0.02, "I84": -0.03}, "gap_eV": {"r²SCAN+rVV10": 1.51, "HSE06-D3(BJ)": 2.02}, "dipole_e_Å": -0.2, "other_bonds_since_the_reactants": "I80–I83 formed"}, {"state": "the surface after the step", "is": "a minimum", "energy_eV": 0.18, "lengths_Å": {"Si49–I83": 2.56, "Si41–I84": 2.52, "I83–I84": 3.54, "Si49–Si41": 4.55}, "stiff_vibrations_per_cm": [2186, 2238], "bonded_neighbours_Å": {"Si41": "Si50 2.33, Si34 2.35, Si37 2.37, I84 2.52", "Si49": "I80 2.51, I81 2.53, I83 2.56, I84 3.04, Si48 2.65", "I83": "Si49 2.56", "I84": "Si41 2.52, Si49 3.04"}, "hirshfeld_charges_e": {"Si41": 0.05, "Si49": 0.14, "I83": -0.05, "I84": 0.09}, "gap_eV": {"r²SCAN+rVV10": 1.4, "HSE06-D3(BJ)": 1.83}, "band_edges_from_the_vacuum_eV": {"r²SCAN+rVV10": {"highest_filled": -5.78, "lowest_empty": -4.38}, "HSE06-D3(BJ)": {"highest_filled": -6.05, "lowest_empty": -4.22}}, "dipole_e_Å": -0.33, "other_bonds_since_the_reactants": "Si49–I84 formed"}]}, "structures": {"about": "Positions in Å of the reacting groups and the atoms that hold them, with the vacuum along +z. The minima and saddles are r²SCAN+rVV10's. The slab is periodic in its plane, so two bonded atoms may be printed a cell apart.", "the surface before the step": "Si34 2.69 8.18 12.49; Si37 5.40 5.38 12.32; Si41 4.14 6.77 13.75; Si48 1.39 4.01 13.74; Si49 2.77 5.37 15.05; Si50 5.95 7.67 14.96; I80 1.39 6.65 16.63; I81 4.08 4.12 16.75", "the surface after the step": "Si34 2.74 8.26 12.26; Si37 5.34 5.36 12.34; Si41 4.21 7.02 13.60; Si48 1.44 3.83 14.11; Si49 2.23 4.23 16.60; Si50 6.01 7.72 14.91; I80 0.08 5.14 17.50; I81 2.46 2.10 17.97; I83 4.12 5.37 17.90; I84 2.34 6.96 15.29"}, "run_times": ["search for the lowest product with the learned potential PET-MAD and D3(BJ), 2 runs (82 to 84 atoms): 203 to 351 s each on 16 vCPUs (AMD EPYC).", "relaxations with the learned potential PET-MAD and D3(BJ) (82 atoms): 111 s on 8 vCPUs (AMD EPYC).", "search for the step's paths with the learned potential PET-MAD and D3(BJ), 2 runs (84 atoms): 738 to 2,191 s each on 16 vCPUs (AMD EPYC, Intel Xeon).", "starts for a second search with the learned potential PET-MAD and D3(BJ), 2 runs (84 atoms): 144 to 361 s each on 8 vCPUs (AMD EPYC, Intel Xeon).", "searches for saddles and their ends with a learned potential, and not DFT, 2 runs (84 atoms): 73 to 109 s each on one shared H100.", "single points on a second search's paths with the learned potential PET-MAD and D3(BJ) (84 atoms): 36 s on 4 vCPUs (AMD EPYC).", "single points of a molecule or a capped cluster in HSE06-D3(BJ), ωB97M-V, r²SCAN+rVV10, in a triple-zeta basis, in PySCF (32 atoms): 611 s on 16 vCPUs (Intel Xeon).", "single points of a molecule or a capped cluster in HSE06-D3(BJ), ωB97M-V, r²SCAN+rVV10, in a triple-zeta basis, in PySCF (2 atoms): 21 s on 8 vCPUs (AMD EPYC).", "single points of a molecule or a capped cluster in HSE06-D3(BJ), ωB97M-V, r²SCAN+rVV10, in a triple-zeta basis, in PySCF, 4 runs (34 atoms): 731 to 1,466 s each on 32 vCPUs (Intel Xeon).", "search for open lines to the bond with the learned potential PET-MAD and D3(BJ) (84 atoms): 297 s on 16 vCPUs (AMD EPYC).", "search for an intact product with the learned potential PET-MAD and D3(BJ) (84 atoms): 332 s on 16 vCPUs (AMD EPYC)."]}